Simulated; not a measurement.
{"formula": "Sr5Al2Sb6", "space_group": "Pnma", "property": "point defect", "of": {"defect": "Al vacancy", "site": ["Al", "4c", 0.3114, 0.25, 0.799]}, "method": {"name": "HSE06 supercell at one k-point, with the atoms held where r²SCAN+rVV10 left them after a search in PBEsol, and corrected for its size", "program": "VASP 6.6.1, with our DFT code for the band gap and the permittivities, and pydefect 0.10.1 for the correction"}, "notes": ["Charges from +3 to −3 were calculated, in a supercell of 52 atoms whose images lie 10.4 Å apart. There, at one mean-value k-point, away from Γ, VASP relaxed 28 defect structures with PBEsol, and then, with r²SCAN+rVV10, the best at each charge that the defect held. A relaxation stops, often at its first step in the second functional, once it is predicted to gain under 4 meV more in the first or 8 meV in the second, and that gain is counted. One that runs out of steps may have up to 50 meV left. The size correction (after Kumagai and Oba) uses a static permittivity of 16 to 21 by axis. Of two sites it is on the one that is lowest at a charge of +1, by 0.24 eV in PBEsol. Its other charges were started only there, and on another site its levels may differ.", "Only the nearest neighbours are listed, so longer bonds may be left out.", "The remaining notes are on the crystal's structure and ground state.", "Without spin–orbit coupling, a narrow gap in r²SCAN+rVV10 of a compound of Sb, Te, Hg or Tl can be too wide as well as too narrow."], "caution": "Some of these results are doubtful; see the notes after them.", "values": {"host_band_gap_eV": 1.29, "stable_charges": null, "transition_levels": [{"charges": "+1/0", "above_valence_band_eV": null, "below_conduction_band_eV": null}, {"charges": "0/-1", "above_valence_band_eV": null, "below_conduction_band_eV": null}, {"charges": "-1/-3", "above_valence_band_eV": null, "below_conduction_band_eV": null}]}, "structure": {"cell": {"a": 12.142, "b": 10.366, "c": 13.404}, "sites": [["Sr", "4c", 0.1618, 0.25, 0.1862], ["Sr", "8d", 0.0804, 0.0257, 0.763], ["Sr", "8d", 0.1688, 0.0212, 0.4648], ["Al", "4c", 0.3114, 0.25, 0.799], ["Al", "4c", 0.4216, 0.25, 0.5665], ["Sb", "4c", 0.1491, 0.25, 0.9359], ["Sb", "4c", 0.3549, 0.25, 0.3779], ["Sb", "4c", 0.4542, 0.25, 0.1213], ["Sb", "4c", 0.5018, 0.25, 0.9095], ["Sb", "8d", 0.1731, 0.5557, 0.1703]], "relaxed_in": "r²SCAN+rVV10", "starting_structure": "a calculated one from the Materials Project"}, "ground_state": {"method": "r²SCAN+rVV10", "program": "our DFT code", "energy_above_hull_meV_per_atom": 0, "magnetic_order": "none"}, "notes_on_the_results": {"notes": ["VASP then ran HSE06 on seven of the defect's structures and on the perfect cell, with the atoms held. Those are the states that were stable in r²SCAN or might become so, and the hybrid hasn't tested any other charge. The valence-band top is the perfect cell's highest level, moved by r²SCAN's step from its k-point to the true top, and the gap of 1.3 eV is HSE06's by our DFT code. These values leave out spin–orbit coupling, which narrows the ground state's gap by 0.07 eV.", "As the Fermi level rises through the gap, the defect's charge seems to go from +1 to 0, then −1, then −3. (+1/0) isn't settled, and came out 0.09 eV above the valence-band top and 1.20 eV below the conduction-band bottom. (0/−1) isn't settled, and came out 0.31 eV above the valence-band top and 0.98 eV below the conduction-band bottom. (−1/−3) isn't settled: at a charge of −2, its hole might trap itself in so polar a crystal, and no distortion that would trap it was calculated. Whatever that state's energy, the charges −1 and −3 cross 0.71 eV above the valence-band top and 0.59 eV below the conduction-band bottom. The charge of −1 may not be stable at all, since the state at a charge of −2 may lie lower.", "Counting from the valence-band top, the study from r²SCAN+rVV10's energies, in the same gap, has (0/−1) at 0.37 eV; (−1/−3) unsettled at 0.65 eV. That study's energy at a charge of 0 isn't plain r²SCAN's, whose self-interaction tends to spread a carrier. The trapped hole's energy is taken from its orbital, as calculated in the same structure without that carrier. Not all of that study's levels are settled.", "At a charge of +1, one Sb atom nearby moves 1.6 Å towards the site, and then has 1 Al at 2.84 Å, 2 Sb at 2.89 to 3.01 Å and 1 Sr at 3.41 Å. At a charge of 0, with one unpaired electron and 51% of the atoms' spin on one Sb, its 4 nearest Sb (at first 2.66 to 2.75 Å away) move by up to 0.2 Å outwards and 0.5 Å inwards, and two Sb have formed a bond of 3.00 Å. At a charge of −1, its 4 nearest Sb (at first 2.66 to 2.75 Å away) move by up to 0.2 Å outwards and 0.4 Å inwards, and two Sb have formed a bond of 3.02 Å. At a charge of −3, its 4 nearest Sb (at first 2.66 to 2.75 Å away) move by up to 0.2 Å outwards.", "With self-interaction taken out, the study in r²SCAN traps a hole 0.37 eV from the valence-band top, at a charge of 0. Methods can differ by half an eV or more on such a carrier, even on one structure.", "Not every starting structure settled in the search for a distortion that traps a hole at a charge of −1, so a lower state at a charge of 0 may have been missed.", "No starting structure put a second hole into the first one's distortion, so a state with two may lie lower than any here, which would deepen its level or add one.", "The study in r²SCAN has these doubts, which the hybrid hasn't tested. Two or more of the vacancy's holes can bond the anions around it in many ways, and the search began from few of those. In our tests on cations' vacancies a wider one lowered some states by over 1 eV, and changed the stable charges of 25 of 38, mostly by adding a positive one low in the gap. So at the charges that hold that many holes the energy may be too high, and a stable charge or a level may be missing or wrong.", "In r²SCAN another spin lay about as low at a charge of −1. The hybrid wasn't run with that spin, so such a charge may be more stable than it seems here.", "Another form of this crystal is 2 meV per atom lower, so this one may be unstable to a distortion that this supercell can't hold."], "on_the_method": {"known_error": "This sort of defect wasn't checked systematically, but donors' levels deeper than 0.1 eV were 0.3 eV from measured ones on average, and anion vacancies' 0.5 eV."}}, "run_times": {"this_property": ["Our DFT code, r²SCAN single point, 2 runs (52 atoms): 15 s (8 k-points) and 30 s (24 k-points) on 16 vCPUs (AMD EPYC).", "Our DFT code, r²SCAN single point with band energies, 4 runs (52 atoms): from 29 s (3×3×3 k-mesh, bands at 4 k-points) to 73 s (8 k-points, bands at 43 k-points) on 16 vCPUs (AMD EPYC), summing to 3.2 min.", "Our DFT code, HSE06 single point with band energies (52 atoms, 4 k-points, bands at 2 k-points): 38 min on 32 vCPUs (AMD EPYC).", "Our DFT code, r²SCAN DFPT Γ-point phonons, permittivity and Born charges with their ground state (52 atoms, 3×3×3 k-mesh, further k-points of its own for the field's response): 17 min on 16 vCPUs (AMD EPYC).", "pydefect, finite-size charge corrections, 41 runs: 2 to 4 s each on 4 vCPUs (AMD EPYC), summing to 1.9 min.", "Its runs, timed or not, include those on the perfect crystal, and the semilocal search for the defect's structures."]}}